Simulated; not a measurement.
{"formula": "ScZr2ZnN", "space_group": "P4/mmm", "property": "Bader charges", "method": {"name": "r²SCAN, with Bader's analysis of the density", "program": "our DFT code", "known_error": "In our tests on over 100 crystals, our DFT code's and VASP's mean charges of an element differed by 0.01 e in the median, and by about 0.3 e at most, in perchlorates, where our DFT code's match a calculation with all the electrons."}, "notes": ["A Bader charge is not an oxidation state: in a salt it's usually smaller, and in an alloy it also counts how the atoms share the space.", "Our own script averages the atoms' charges, and gives any maximum of the density on a bond between two like atoms of a non-metal or metalloid to those atoms.", "Electrons between the atoms, as in an electride, count as an atom's unless the density has a maximum there."], "structure": {"cell": {"a": 4.439, "c": 4.355}, "sites": [["Sc", "1a", 0, 0, 0], ["Zr", "2e", 0, 0.5, 0.5], ["Zn", "1c", 0.5, 0.5, 0], ["N", "1b", 0, 0, 0.5]], "relaxed_in": "r²SCAN", "starting_structure": "a calculated one from the Alexandria database"}, "values": {"mean_charges_e": {"Sc": 1.44, "Zr": 1.21, "Zn": -1.76, "N": -2.12}, "mean_basin_volumes_Å3": {"Sc": 11.6, "Zr": 17.1, "Zn": 27.2, "N": 12.8}}, "ground_state": {"method": "r²SCAN", "program": "our DFT code", "energy_above_hull_meV_per_atom": 63, "magnetic_order": "none"}, "run_times": {"this_property": ["Our DFT code, r²SCAN single point with Bader charges (5 atoms, 1,008 k-points): 15 s on 4 vCPUs (AMD EPYC)."]}}